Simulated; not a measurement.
{"film": "CuAl", "face": "η₂-CuAl(001)", "precursor": "Cu(hfac)2", "co_reactants": ["Al(CH3)3", "H2"], "abbreviations": {"Hhfac": "hexafluoroacetylacetone (enol), C5H2O2F6", "hfac": "hexafluoroacetylacetonate, C5HO2F6"}, "about": "A calculated cycle of thermal atomic layer deposition (ALD), in growth on one face of the film itself, so it says nothing of nucleation on another material. Its values are calculated, and use a measurement only where they say so. The precursor and the process may never have been tried, and volatility wasn't calculated. * marks an adsorbed species, (g) a gas and (s) a solid. Formulas show which atoms are joined, and no multiple bonds.", "caveat": "In rev-vdW-DF2's tests of this slab with Cl, CO and an adatom, a finer k-mesh than the energies' moved an energy of adsorption by up to 0.02 eV (1.6%), a wider cell (where the site was the same) by 0.01 eV (1.1%), and more held layers by 0.05 eV (3.6%), where the percentages are of those energies' mean size. The film is taken to be this form of the crystal, though it may grow in another, or be amorphous.", "series": ["Thermal ALD on η₂-CuAl(001) with Al(CH3)3 and then H2, in which the metal's precursor changes", "Thermal ALD on η₂-CuAl(001) from Cu(hfac)2, in which the co-reactant changes", "Thermal ALD from Cu(hfac)2 and Al(CH3)3 and then H2, in which the film or its face changes"], "conditions": "Cu(hfac)2 at 10 Pa for 2 s, then Al(CH3)3 at 100 Pa for 10 s, then H2 at 100 Pa for 10 s, each followed by 5 s in vacuum. Single Al(CH3)3 units are in equilibrium with larger molecules, which are taken to land as such units with no barrier.", "method": {"slab": "The slab was cut from the crystal at rev-vdW-DF2's lattice (a = 12.064, b = 4.085, c = 6.914 Å), and is 11.3 Å thick, with its lowest 70% of atoms held and Al and Cu outermost. That cell is monoclinic, with β = 124.9°. In rev-vdW-DF2 it had the lowest surface energy of 43 endings of 6 low-index faces that aren't polar, each in its smallest cell, at chemical potentials midway between those of the film's equilibria with its two neighbouring solids.", "dft": "Plane-wave PAW DFT in our DFT code. Each adsorbed fragment and each step was calculated alone on a slab about 11 to 14 Å wide. Learned potentials proposed poses and paths, and rev-vdW-DF2 gave the structures and the adsorbates' harmonic vibrations. r²SCAN+rVV10, optB88-vdW and RPBE are single points on those. optB88-vdW is close kin to rev-vdW-DF2, so their agreement shows little. RPBE has no dispersion, and can leave a molecule unbound on those structures, which acts as a false barrier to its landing, so its kinetics means little for bulky precursors.", "network": "The steps were listed by rule: the loss of each ligand, the scissions of small fragments, chosen transfers of H and of ligands, and the ways to volatile products. A step outside that list may be faster. A metal complex or silane that any of our cycles doses is taken only in the pose in which it lands, even where a step makes it on the face. Some have a form that is lower by 0.2 to about 2 eV, so such a step can be far too slow. A larger ligand breaks down only by the one or two routes that a rough search with the learned potential PET-MAD found easiest, and takes H in one order. That choice matters: for one Ru precursor, adding other cycles' carbon fragments cut the growth 7 to 600 times, and the precursor's own deposition thousands of times. The co-reactant by itself runs on all this cycle's steps, which depend on the precursor's ligands, so its own deposit, and whether growth counts as self-limited, can differ greatly between cycles on one face.", "rates": "Harmonic transition-state theory, on the adsorbates' own modes less a saddle's lowest, with those under 50 cm⁻¹ raised to that, and ideal gases with their full entropy. There's no tunnelling, and equivalent paths count once. Diffusion and a molecule's landing in its adsorbed state are assumed to have no barrier. An atom joins or leaves a solid, with no barrier, as a bare adatom. On a flat face a lone one usually lies well above the solid, so the last ligand may leave more easily at a real step or island. A metal atom can also do so with one of the face's O, as at a kink, and in a further run with one halogen. Either can give etching, which may or may not be real. Where DFT's layers of a compound film's own elements, or of Al or Zn, gather into islands, atoms also pass straight between those and the solids, which can speed etching as well as growth, though a step's values are a lone adatom's. Other atoms first have to leave theirs.", "simulation": "Our own mean-field rate equations, with 15 sites a nm² and nothing fitted to measurements, ran from the clean face for up to 100 cycles. Residues can go on building up for thousands, so even a growth that isn't marked as still changing may later fall, or stop. By-products never return, one with a metal, Si or B but no C or H leaves no faster than its vapour pressure in that functional allows (where it isn't also a reactant, and the calculated solids and 100 Pa of O2 can make it up; RPBE's is often many powers of ten above the others', and can give false etching), and the face keeps its structure. In a cycle, residues stay on top and block the face, and a solid that their chemical potentials favour is only noted. The precursor was also run by itself, on the steps that all its cycles on this face share, and once more with its metal's carbides, nitrides, oxides and phosphides free to grow and one atomic layer of the film within reach. Any carbon of its own can also become graphite, with no barrier, in a third such run, and in no other. In those three its own O, and its N except on a nitride, are crowded as its other fragments are. No other solid has a surface of its own, so the model can miss the growth of an oxide that ends a real window. The cycles ended sooner only where they repeated exactly, or were very slow to integrate. Any others are marked as still changing if their deposit varied by over 5% plus 0.005 atoms a nm² in the last 30, unless they swing. A swing's mean can depend on the time steps. The metal and each calculated compound of the film's two elements can grow, with no barrier to nucleation or to mixing, though a bare metal atom reaches a compound only through its pure solid, and one atomic layer of the earlier film can react in each cycle, or in the whole of a reactant's run by itself. Many windows rest on that depth. Bare foreign adatoms that are under 1e-20 a site name no solid, unless the face also holds islands of them, or bare carbon chains.", "crowding": "A fragment's binding weakens as in DFT's layers of it, or of one with the same two or more atoms other than H, and steeply beyond the densest, which a small cell can make too sharp for a large ligand. Any other, and NH3, is raised by the layer's spreading pressure times its van der Waals footprint, and if it's volatile by at most its binding. Any attraction in DFT's layers is left out, unless single atoms gather into islands. A gas with a calculated vapour pressure counts as volatile above 1e-4 Pa, a sharp switch that can itself start or stop the growth. Only this cycle's own layers lend their curves, so another cycle on this face may crowd the same fragment differently. A molecule that may lie on top of the layer takes almost no room, so one that evaporates slowly can pile up past a layer. A metal complex's saddle is raised as its reactants are, and any other by the mean of its two sides. There are no hydrogen bonds between unlike species, so NH3 and H2O are hindered too much. In 5678 of our rev-vdW-DF2 calculations of a fragment or a saddle in a layer of another, made after this rule was chosen, the mean rise was 0.52 eV, and 0.80 eV by this rule, whose mean error was 0.50 eV (77% of the rises' mean size). 40% of those layers were of O, CO, Cl or F, and 75% on pure metals. A full layer can jam, since a step's products need their whole size in it, which can give a false lack of growth. Growth can be very sensitive to those sizes: making one residue 7% smaller cut one cycle's a hundredfold, and giving fragments that differ only in H their own sizes, in place of one, moved some onsets by over 200 K, in several functionals alike. The model also assumes that H crowds only H, that bare metal atoms crowd only each other, that a co-reactant's own O, N, halogen, Si, B, Al or Zn species crowd only each other (but for O beside a halide or oxide precursor), and that all the rest crowd each other. In DFT's layers those groups do crowd each other. The assumption stands in for a real layer's defects and for reactions on top of it, so the groups' amounts can add up to more than a real face holds. One further run has a single group. Where a layer was calculated in two cells, and its lone fragment binds more strongly in the wider one than in the narrower, that gain is left out, as is any smaller repulsion."}, "checks_against_measurements": ["This model missed our pass mark against published processes (70% of each outcome right, and temperatures within 50 K, better than guessing their median and 75% in order). So did an earlier version, whose cases guided its changes. It ran at its own doses, on flat faces, and is fitted to no case, but wasn't built blind to any. Growth counted, self-limited or not, at any temperature that the paper tried, unless one foreign solid stayed favoured. The figures are rev-vdW-DF2's. Its new cases are too few for a pass. Of 6 processes that grew the metal, it grew it in 3, but all of those are just old cases with one more dose. In 6 that grew an oxide or a nitride, it grew no metal, but nothing else either. For 7 precursors, its temperatures of decomposition were a mean 219 K from the published ones (42% of the absolute temperature; +162 K with its sign), or 120 K (23%; +40 K) if their carbon can become graphite, against 85 K for guessing their median. Many of the published ones are only upper bounds, and one is disputed. On the old cases, which are no test of the changes, it grew the metal in 19 of the 24 that did (RPBE in 4, and rev-vdW-DF2 in 2 if every adsorbate crowds every other), and wrongly in 3 of the 11 that didn't. It was off by 78 K (16%; +58 K) in 18 lowest reported temperatures of growth, against 47 K for guessing, and by 267 K (50%; +255 K) in 8 of decomposition, or 126 K (24%; +37 K) with graphite, against 86 K. Temperatures outside 50 to 650 °C count as those ends, and without graphite 9 of the 15 precursors didn't decompose below 650 °C. Most of the processes that grew the metal burn the ligands of Ru, Rh or Ir, and none confirms the model's growth from a chloride, or of a silicide or an aluminide.", "The model also missed our pass mark on published processes for Co, Cu, Ni, Pt, W and four nitrides, with no silicide or aluminide among them. They were listed beforehand, but the model was then changed after runs on closely related cycles, and a few weren't calculated. In rev-vdW-DF2 it grew the metal in 13 of 15 that did (7 if every adsorbate crowds every other, and 4 in RPBE), though two of those were only a Cu precursor's own decomposition. The count stayed at 13 until more of nitrogen's steps were added, which made it 14, but that came after these results had been seen, so the gain is no test. It grew the metal in just 2 of 12 more that had been set aside as poorer tests. It grew a conducting nitride in 2 of 10 that did, and only from 450 °C. Of 28 that gave an oxide, another nitride or nothing, it wrongly grew the conductor in 11 (4 with that crowding), and nothing in 14. With O₂ or O₃ as the only co-reactant, all 12 processes of Co, Cu, Ni and W really gave oxides, but it gave the metal in 7. It was off by a mean 122 K (23% of the absolute temperature; +89 K with its sign) in 11 lowest reported temperatures of growth, most of all on the nitrides, against 79 K for guessing their median. In 11 temperatures of decomposition, many only bounds and none on Cu or Ni, it was off by 264 K (51%; +264 K), or 135 K (26%; +84 K) with graphite, against 66 K. Those figures count as 650 °C the 2 that didn't grow below that, and the 7 that didn't decompose (1 with graphite).", "Against the tabulated enthalpies of 26 whole reactions of 12 precursors (halides, carbonyls and RuO₄), for each molecule of precursor, the mean absolute error was 1.57 eV (47% of the mean size) in rev-vdW-DF2, 1.59 (47%) in r²SCAN+rVV10, 1.94 (57%) in optB88-vdW and 1.76 (52%) in RPBE. Every one was too far uphill in every method, so the methods' spread doesn't show this error. VASP repeated three of them in all but RPBE, and was a further 0.05 to 0.36 eV uphill (2% to 13% of the error). In rev-vdW-DF2, 93 differences between them of over 0.3 eV (5.1 on average) were 15% off, and 95% had the right sign. So rev-vdW-DF2 missed our pass mark (0.5 eV and 15%). For 3 that burn two precursors' ligands, the mean absolute error was 5.53 eV (8.9% of the mean size) in rev-vdW-DF2, 4.46 (7.1%) in r²SCAN+rVV10, 5.67 (9.1%) in optB88-vdW and 4.88 (7.8%) in RPBE. So rev-vdW-DF2 missed our pass mark (the same).", "Against 15 barriers of small molecules on Ru, Rh, Ir and NiAl, derived from measurements (three are those of functionals that match molecular beams, one of them RPBE), the mean absolute error was 0.41 eV (46% of the mean size) in rev-vdW-DF2, 0.50 (55%) in r²SCAN+rVV10, 0.35 (39%) in optB88-vdW and 0.16 (18%) in RPBE. On average rev-vdW-DF2 put the 7 from the gas 0.56 eV (77%) too low, the 5 splittings on the surface 0.29 eV (31%) too low and the 3 recombinations 0.28 eV (22%) too high. In rev-vdW-DF2, 29 differences between them of over 0.2 eV (0.87 on average) were 58% off, and 86% had the right sign. So rev-vdW-DF2 missed our pass mark (0.2 eV and 25%, with differences under 50% off and 85% right in sign). RPBE met it. Trends between faces are barely tested. No measured case had a halogen, a precursor or a large ligand, or was on Mo or a silicide.", "Against 9 binding energies of H, O and small molecules on Ru, Rh and Ir, derived from measurements, the mean absolute error was 0.33 eV (29% of the mean size) in rev-vdW-DF2, 0.49 (43%) in r²SCAN+rVV10, 0.33 (29%) in optB88-vdW and 0.29 (25%) in RPBE. In rev-vdW-DF2, all of them were too strong. RPBE's error is mostly that of NH₃ and two alkanes, which it binds too weakly or not at all. In rev-vdW-DF2, 7 differences between them of over 0.2 eV (0.61 on average) were 25% off, and 100% had the right sign. So rev-vdW-DF2 missed our pass mark (0.2 eV and 25%, with differences under 50% off and 85% right in sign). Trends between faces are barely tested. No measured case had a halogen, a precursor or a large ligand, or was on Mo or a compound."], "this_network": {"fragments": 89, "steps": {"with a saddle": 115, "with no saddle on their lowest proposed path": 3, "with an estimated top": 5, "dropped, since a fragment of theirs falls apart by itself": 1, "left out for want of a value": 1}, "layers": 15, "left_out": ["AlH(hfac)* → AlH* + hfac*"]}, "how_steps_are_given": "Each functional's list is the reaction energy and the barrier (electronic, in eV), and log10 of the rate constant per second at 200, 300 and 400 °C. All are for the bare face, and count from reactants that lie apart, so crowding changes them. A rate is the constant times each reactant's coverage, and a landing's is for one site at its dose's pressure. The bonds and the prefactor are rev-vdW-DF2's, and the prefactor goes with the electronic barrier at 300 °C. The lists of fastest steps rank only scissions, chosen transfers and desorption, and not additions or most other reverse steps, which may be faster.", "cycle": {"simulation": "rev-vdW-DF2's at 400 °C", "outcome": "the cycles deposit an excess of the co-reactant's metal, with solid Al2O3 favoured; the co-reactant by itself, from the clean face, goes on depositing its own metal", "route": "A closed route for one unit of film, which doesn't run at any useful rate. It's pieced together from the commonest steps in any of that simulation's cycles, with a preference for taking up a co-reactant and for ordinary by-products.", "net": {"reaction": "Cu(hfac)2(g) + 2 Al(CH3)3(g) + 21/2 H2(g) → CuAl(s) + Al(hfac)(CH3)2(g) + CH3CCH(g) + C2H4(g) + 4 CH4(g) + 2 H2O(g) + 6 HF(g)", "electronic energy, and free energy at 200, 300 and 400 °C with each gas at 1 bar, in eV": {"rev-vdW-DF2": [-8.66, -8.92, -9.27, -9.59], "r²SCAN+rVV10": [-8.86, -9.11, -9.47, -9.79], "optB88-vdW": [-8.29, -8.54, -8.9, -9.22], "RPBE": [-9.84, -10.1, -10.45, -10.77]}, "agreement": "The functionals agree on the sign at 300 °C, where they differ by up to 1.55 eV, or 16% of its mean size.", "by_other_methods": {"about": "Enthalpy at 298 K, partly from measurement. The gases and the solid's free atoms are in each method, in Gaussians, with rev-vdW-DF2's vibrations. The atoms condense by their elements' measured enthalpies of sublimation (CRC Handbook, 2000), and a compound forms from its elements in rev-vdW-DF2. It has no spin–orbit coupling, whose lowering of a heavy atom would put deposition further downhill. No rate or simulation uses it. Against the tabulated enthalpies of 12 reductions of gaseous halides and oxides by H₂, the mean absolute error was 0.46 eV (20% of the mean size) in ωB97M-V, 0.55 (23%) in ωB97M(2) and 0.35 (15%) in CCSD(T). So ωB97M-V missed our pass mark (0.5 eV and 15%). On the 26 reactions by which the slabs' methods were checked, the mean absolute error was 0.72 eV (21% of the mean size) in ωB97M-V, 0.85 (25%) in ωB97M(2) and 0.32 (9.4%) in CCSD(T). On the 3 that burn ligands, the mean absolute error was 1.68 eV (2.7% of the mean size) in ωB97M-V, 1.68 (2.7%) in ωB97M(2) and 0.32 (2.1%) in CCSD(T) (on the 1 that gave a value). No scored case had Rh or Ir.", "enthalpy_at_25_°C_eV": {"ωB97M-V": -8.0, "ωB97M(2)": -8.37}}}, "doses": [{"dose": "Cu(hfac)2", "sum": "Al(s) + Cu(hfac)2(g) + Al* → CuAl(s) + Al(hfac)* + CCCHC(C)O* + 6 F* + O*", "steps": [{"step": "Cu(hfac)2(g) → Cu(hfac)2*", "rev-vdW-DF2": [-5.24, 0.0, 3.6, 3.5, 3.5], "r²SCAN+rVV10": [-5.44, 0.0, 3.6, 3.5, 3.5], "optB88-vdW": [-5.73, 0.0, 3.6, 3.5, 3.5], "RPBE": [-2.63, 0.0, 3.6, 3.5, 3.5]}, {"step": "Cu(hfac)2* → Cu(CF2C(O)CHC(CF3)O)(hfac)* + F*, with no saddle by assumption", "note": "Many starts of Cu(hfac)2* fell apart as they relaxed on the learned potential PET-MAD, so the simulation lets it split and rejoin with no saddle, beside any path that has one. DFT didn't test that.", "reaction_energy_eV": {"rev-vdW-DF2": -2.26, "r²SCAN+rVV10": -2.28, "optB88-vdW": -2.41, "RPBE": -2.24}}, {"step": "Cu(CF2C(O)CHC(CF3)O)(hfac)* → Cu(hfac)* + CF2C(O)CHC(CF3)O*", "rev-vdW-DF2": [-1.1, 0.16, 10.8, 11.1, 11.4], "r²SCAN+rVV10": [-0.96, 0.19, 10.5, 10.9, 11.2], "optB88-vdW": [-1.09, 0.15, 10.9, 11.2, 11.4], "RPBE": [0.1, 11.5, 11.7, 11.9], "bonds_at_the_saddle": "Cu–C 2.85 Å", "log10_prefactor": 12.6}, {"step": "Cu(hfac)* → Cu* + hfac*", "rev-vdW-DF2": [0.12, 0.83, 4.0, 5.5, 6.6], "r²SCAN+rVV10": [0.44, 1.15, 0.6, 2.8, 4.3], "optB88-vdW": [0.05, 0.77, 4.7, 6.1, 7.1], "RPBE": [0.01, 0.69, 5.6, 6.8, 7.7], "bonds_at_the_saddle": "Cu–O 3.54 Å", "log10_prefactor": 12.9}, {"step": "CF2C(O)CHC(CF3)O* → CF3C(O)CHC(CF)O* + F*", "note": "Its lowest proposed path had no saddle. Any further barrier is the height of a pose on that path over the lowest one.", "rev-vdW-DF2": [-1.8, 0.08, 12.2, 12.3, 12.4], "r²SCAN+rVV10": [-1.74, 0.1, 12.0, 12.1, 12.2], "optB88-vdW": [-1.96, 0.04, 12.5, 12.6, 12.6], "RPBE": [-1.72, 0.14, 11.5, 11.7, 11.9], "log10_prefactor": 13.0}, {"step": "CF3C(O)CHC(CF)O* → CF2C(O)CHC(CF)O* + F*", "rev-vdW-DF2": [-1.53, 0.24, 10.1, 10.5, 10.8], "r²SCAN+rVV10": [-1.55, 0.23, 10.2, 10.6, 10.9], "optB88-vdW": [-1.69, 0.21, 10.4, 10.7, 11.0], "RPBE": [-1.03, 0.4, 8.4, 9.2, 9.7], "bonds_at_the_saddle": "C–F 1.58 Å", "log10_prefactor": 12.6}, {"step": "CF2C(O)CHC(CF)O* → CC(O)CHC(CF2)O* + F*", "rev-vdW-DF2": [-2.48, 0.4, 8.9, 9.6, 10.2], "r²SCAN+rVV10": [-2.61, 0.4, 8.9, 9.6, 10.2], "optB88-vdW": [-2.48, 0.42, 8.6, 9.4, 10.0], "RPBE": [-2.77, 0.37, 9.2, 9.9, 10.4], "bonds_at_the_saddle": "C–F 1.72 Å", "log10_prefactor": 13.1}, {"step": "CC(O)CHC(CF2)O* → CC(O)CHC(CF)O* + F*", "rev-vdW-DF2": [-1.58, 0.18, 11.2, 11.5, 11.7], "r²SCAN+rVV10": [-1.69, 0.16, 11.5, 11.7, 11.9], "optB88-vdW": [-1.72, 0.12, 11.9, 12.1, 12.2], "RPBE": [-1.39, 0.28, 10.2, 10.7, 11.0], "bonds_at_the_saddle": "C–F 1.82 Å", "log10_prefactor": 13.1}, {"step": "CC(O)CHC(CF)O* → CC(O)CHC(C)O* + F*", "rev-vdW-DF2": [-2.13, 0.15, 12.2, 12.4, 12.6], "r²SCAN+rVV10": [-2.06, 0.29, 10.7, 11.2, 11.5], "optB88-vdW": [-2.17, 0.09, 12.8, 12.9, 13.0], "RPBE": [-2.11, 0.1, 12.8, 12.9, 13.0], "bonds_at_the_saddle": "C–F 1.93 Å", "log10_prefactor": 13.7}, {"step": "CC(O)CHC(C)O* → CCCHC(C)O* + O*", "rev-vdW-DF2": [-0.87, 0.96, 3.5, 5.2, 6.5], "r²SCAN+rVV10": [-0.66, 1.09, 2.1, 4.1, 5.5], "optB88-vdW": [-1.11, 0.77, 5.5, 6.9, 7.9], "RPBE": [-0.94, 0.9, 4.1, 5.8, 6.9], "bonds_at_the_saddle": "C–O 1.90 Å", "log10_prefactor": 13.7}, {"step": "Al(s) → Al*", "reaction_energy_eV": {"rev-vdW-DF2": 0.15, "r²SCAN+rVV10": 0.38, "optB88-vdW": 0.03, "RPBE": 0.23}}, {"step": "Al* + hfac* → Al(hfac)*", "rev-vdW-DF2": [-0.4, 2.2, 4.1, 5.4], "r²SCAN+rVV10": [-0.58, 1.03, 2.1, 4.0, 5.3], "optB88-vdW": [-0.32, 1.1, 1.4, 3.4, 4.8], "RPBE": [-0.17, 1.23, 0.0, 2.2, 3.8], "bonds_at_the_saddle": "Al–O 3.64 Å", "log10_prefactor": 13.1}, {"step": "Cu* → Cu(s)", "reaction_energy_eV": {"rev-vdW-DF2": -0.56, "r²SCAN+rVV10": -0.84, "optB88-vdW": -0.5, "RPBE": -0.47}}, {"step": "Cu(s) + Al* → CuAl(s)", "reaction_energy_eV": {"rev-vdW-DF2": -0.6, "r²SCAN+rVV10": -0.85, "optB88-vdW": -0.48, "RPBE": -0.65}}]}, {"dose": "Al(CH3)3", "sum": "3 Al(hfac)* + 2 Al(CH3)3(g) → Al(hfac)(CH3)2(g) + 2 Al(hfac)(CH3)* + 2 Al(CH3)*", "steps": [{"step": "Al(CH3)3(g) → Al(CH3)3*", "times": "2", "rev-vdW-DF2": [-1.25, 0.0, 5.0, 4.9, 4.9], "r²SCAN+rVV10": [-1.51, 0.0, 5.0, 4.9, 4.9], "optB88-vdW": [-1.26, 0.0, 5.0, 4.9, 4.9], "RPBE": [-0.37, 0.0, 2.8, 2.4, 2.1]}, {"step": "Al(CH3)3* → Al(CH3)2* + CH3*", "times": "2", "rev-vdW-DF2": [-0.28, 0.05, 12.3, 12.4, 12.4], "r²SCAN+rVV10": [-0.12, 0.11, 11.6, 11.9, 12.0], "optB88-vdW": [-0.32, 0.03, 12.5, 12.6, 12.6], "RPBE": [-0.28, 0.04, 12.4, 12.5, 12.6], "bonds_at_the_saddle": "Al–C 2.78 Å", "log10_prefactor": 12.8}, {"step": "Al(CH3)2* → Al(CH3)* + CH3*", "times": "2", "rev-vdW-DF2": [-0.18, 0.36, 9.6, 10.2, 10.7], "r²SCAN+rVV10": [0.06, 0.47, 8.4, 9.3, 9.9], "optB88-vdW": [-0.29, 0.32, 10.1, 10.7, 11.1], "RPBE": [-0.4, 0.3, 10.3, 10.8, 11.3], "bonds_at_the_saddle": "Al–C 3.56 Å", "log10_prefactor": 13.5}, {"step": "Al(hfac)* + CH3* → Al(hfac)(CH3)*", "times": "3", "rev-vdW-DF2": [-0.64, 0.62, 5.7, 6.8, 7.6], "r²SCAN+rVV10": [-0.86, 0.52, 6.7, 7.7, 8.4], "optB88-vdW": [-0.64, 0.64, 5.5, 6.6, 7.5], "RPBE": [-0.68, 0.42, 7.8, 8.6, 9.1], "bonds_at_the_saddle": "Al–C 2.78 Å", "log10_prefactor": 12.3}, {"step": "Al(hfac)(CH3)* + CH3* → Al(hfac)(CH3)2*", "rev-vdW-DF2": [0.59, 1.17, -0.4, 1.8, 3.3], "r²SCAN+rVV10": [0.55, 1.14, 0.0, 2.1, 3.5], "optB88-vdW": [0.59, 1.19, -0.6, 1.6, 3.1], "RPBE": [0.76, 1.33, -2.1, 0.4, 2.1], "bonds_at_the_saddle": "Al–C 2.48 Å", "log10_prefactor": 12.1}, {"step": "Al(hfac)(CH3)2* → Al(hfac)(CH3)2(g)", "rev-vdW-DF2": [2.78, 2.78, -9.0, -3.9, -0.4], "r²SCAN+rVV10": [3.05, 3.05, -11.9, -6.3, -2.4], "optB88-vdW": [3.06, 3.06, -12.1, -6.4, -2.5], "RPBE": [0.69, 0.69, 13.0, 13.1, 13.1], "log10_prefactor": 20.5}]}, {"dose": "H2", "sum": "2 Al(hfac)(CH3)* + 2 Al(CH3)* + CCCHC(C)O* + 21/2 H2(g) + 6 F* + O* → Al(s) + 2 Al(hfac)* + Al* + CH3CCH(g) + C2H4(g) + 4 CH4(g) + 2 H2O(g) + 6 HF(g)", "steps": [{"step": "Al(hfac)(CH3)* → Al(hfac)* + CH3*", "times": "2", "rev-vdW-DF2": [0.64, 1.26, -0.5, 1.8, 3.4], "r²SCAN+rVV10": [0.86, 1.38, -1.8, 0.7, 2.5], "optB88-vdW": [0.64, 1.28, -0.7, 1.6, 3.2], "RPBE": [0.68, 1.1, 1.2, 3.2, 4.6], "bonds_at_the_saddle": "Al–C 2.78 Å", "log10_prefactor": 12.9}, {"step": "CCCHC(C)O* → CHCC* + CCO*", "rev-vdW-DF2": [0.82, 1.5, -1.4, 1.3, 3.3], "r²SCAN+rVV10": [0.83, 1.46, -1.0, 1.6, 3.5], "optB88-vdW": [0.73, 1.5, -1.4, 1.4, 3.3], "RPBE": [0.56, 1.14, 2.5, 4.5, 6.0], "bonds_at_the_saddle": "C–C 2.09 Å", "log10_prefactor": 14.5}, {"step": "CCO* → C2* + O*", "rev-vdW-DF2": [-0.35, 0.79, 4.6, 6.0, 7.0], "r²SCAN+rVV10": [-0.41, 0.9, 3.5, 5.1, 6.2], "optB88-vdW": [-0.48, 0.73, 5.3, 6.5, 7.4], "RPBE": [-0.19, 1.17, 0.6, 2.7, 4.1], "bonds_at_the_saddle": "C–O 1.77 Å", "log10_prefactor": 13.0}, {"step": "H2(g) → H2*", "times": "21/2", "rev-vdW-DF2": [-0.05, 0.0, 5.8, 5.7, 5.7], "r²SCAN+rVV10": [-0.05, 0.0, 5.8, 5.7, 5.7], "optB88-vdW": [-0.06, 0.0, 5.8, 5.7, 5.7], "RPBE": [0.01, 0.01, 5.8, 5.7, 5.7]}, {"step": "H2* → 2 H*", "times": "21/2", "rev-vdW-DF2": [-0.36, 0.49, 6.2, 6.9, 7.3], "r²SCAN+rVV10": [-0.34, 0.64, 4.6, 5.6, 6.2], "optB88-vdW": [-0.46, 0.47, 6.5, 7.1, 7.5], "RPBE": [-0.26, 0.63, 4.7, 5.7, 6.3], "bonds_at_the_saddle": "H–H 0.97 Å", "log10_prefactor": 11.2}, {"step": "CHCC* + H* → CH2CC*", "rev-vdW-DF2": [-0.56, 0.68, 6.1, 7.3, 8.1], "r²SCAN+rVV10": [-0.63, 0.71, 5.7, 7.0, 7.9], "optB88-vdW": [-0.45, 0.74, 5.4, 6.7, 7.6], "RPBE": [-0.51, 0.66, 6.3, 7.5, 8.3], "bonds_at_the_saddle": "C–H 1.72 Å", "log10_prefactor": 13.2}, {"step": "CH2CC* + H* → CH3CC*", "rev-vdW-DF2": [-0.06, 1.26, -0.5, 1.8, 3.5], "r²SCAN+rVV10": [-0.13, 1.23, -0.2, 2.1, 3.7], "optB88-vdW": [-0.03, 1.38, -1.7, 0.8, 2.6], "RPBE": [-0.42, 1.34, -1.3, 1.2, 2.9], "bonds_at_the_saddle": "C–H 1.68 Å", "log10_prefactor": 12.9}, {"step": "CH3CC* + H* → CH3CCH*", "rev-vdW-DF2": [-0.78, 0.79, 3.9, 5.3, 6.3], "r²SCAN+rVV10": [-0.76, 0.82, 3.6, 5.0, 6.1], "optB88-vdW": [-0.75, 0.9, 2.7, 4.3, 5.4], "RPBE": [-0.77, 1.06, 1.0, 2.9, 4.2], "bonds_at_the_saddle": "C–H 1.83 Å", "log10_prefactor": 12.2}, {"step": "CH3CCH* → CH3CCH(g)", "rev-vdW-DF2": [1.94, 1.94, -3.0, 0.5, 2.9], "r²SCAN+rVV10": [1.94, 1.94, -2.9, 0.5, 2.9], "optB88-vdW": [2.07, 2.07, -4.3, -0.6, 1.9], "RPBE": [1.35, 1.35, 3.3, 5.7, 7.3], "log10_prefactor": 17.6}, {"step": "C2* + H* → CHC*", "rev-vdW-DF2": [-0.29, 0.59, 6.5, 7.6, 8.3], "r²SCAN+rVV10": [-0.19, 0.69, 5.5, 6.8, 7.6], "optB88-vdW": [-0.25, 0.66, 5.8, 7.0, 7.9], "RPBE": [-0.43, 0.7, 5.4, 6.6, 7.5], "bonds_at_the_saddle": "C–H 1.77 Å", "log10_prefactor": 12.8}, {"step": "CHC* + H* → C2H2*", "rev-vdW-DF2": [-0.93, 0.63, 5.5, 6.6, 7.4], "r²SCAN+rVV10": [-0.93, 0.64, 5.4, 6.5, 7.3], "optB88-vdW": [-0.89, 0.76, 4.1, 5.5, 6.5], "RPBE": [-0.95, 0.85, 3.1, 4.7, 5.7], "bonds_at_the_saddle": "C–H 1.67 Å", "log10_prefactor": 12.2}, {"step": "C2H2* + H* → CH2CH*", "rev-vdW-DF2": [-0.24, 0.78, 4.9, 6.3, 7.3], "r²SCAN+rVV10": [-0.21, 0.87, 4.0, 5.5, 6.6], "optB88-vdW": [-0.16, 0.85, 4.2, 5.7, 6.8], "RPBE": [-0.18, 0.85, 4.2, 5.7, 6.8], "bonds_at_the_saddle": "C–H 1.55 Å", "log10_prefactor": 13.2}, {"step": "CH2CH* + H* → C2H4*", "rev-vdW-DF2": [-0.82, 0.51, 7.8, 8.8, 9.5], "r²SCAN+rVV10": [-1.0, 0.4, 9.0, 9.8, 10.3], "optB88-vdW": [-0.73, 0.59, 6.9, 8.1, 8.8], "RPBE": [-0.92, 0.5, 8.0, 8.9, 9.5], "bonds_at_the_saddle": "C–H 1.92 Å", "log10_prefactor": 13.3}, {"step": "C2H4* → C2H4(g)", "rev-vdW-DF2": [1.38, 1.38, 2.6, 5.0, 6.7], "r²SCAN+rVV10": [1.38, 1.38, 2.6, 5.1, 6.8], "optB88-vdW": [1.48, 1.48, 1.5, 4.2, 6.0], "RPBE": [0.81, 0.81, 8.6, 10.0, 11.0], "log10_prefactor": 17.2}, {"step": "F* + H* → HF*", "times": "6", "rev-vdW-DF2": [1.7, 1.77, -5.6, -2.2, 0.1], "r²SCAN+rVV10": [1.68, 1.75, -5.3, -2.0, 0.3], "optB88-vdW": [1.9, 1.97, -7.7, -4.0, -1.4], "RPBE": [1.69, 1.82, -5.7, -2.5, -0.2], "bonds_at_the_saddle": "F–H 1.20 Å", "log10_prefactor": 13.3}, {"step": "HF* → HF(g)", "times": "6", "rev-vdW-DF2": [0.42, 0.42, 10.6, 11.3, 11.8], "r²SCAN+rVV10": [0.51, 0.51, 9.7, 10.6, 11.2], "optB88-vdW": [0.42, 0.42, 10.6, 11.3, 11.8], "RPBE": [0.16, 0.16, 13.0, 13.1, 13.1], "log10_prefactor": 15.0}, {"step": "H* + O* → OH*", "times": "2", "rev-vdW-DF2": [0.05, 1.01, 2.9, 4.7, 5.9], "r²SCAN+rVV10": [-0.08, 0.96, 3.4, 5.1, 6.3], "optB88-vdW": [0.21, 1.17, 1.2, 3.3, 4.7], "RPBE": [-0.01, 1.03, 2.6, 4.5, 5.7], "bonds_at_the_saddle": "O–H 1.45 Å", "log10_prefactor": 13.5}, {"step": "OH* + H* → H2O*", "times": "2", "rev-vdW-DF2": [0.88, 1.3, -0.4, 2.0, 3.7], "r²SCAN+rVV10": [0.74, 1.37, -1.1, 1.4, 3.2], "optB88-vdW": [1.41, -1.5, 1.1, 2.9], "RPBE": [0.77, 1.29, -0.2, 2.1, 3.7], "bonds_at_the_saddle": "O–H 1.32 Å", "log10_prefactor": 13.4}, {"step": "H2O* → H2O(g)", "times": "2", "rev-vdW-DF2": [0.76, 0.76, 8.1, 9.4, 10.2], "r²SCAN+rVV10": [0.89, 0.89, 6.8, 8.3, 9.3], "optB88-vdW": [0.76, 0.76, 8.1, 9.3, 10.2], "RPBE": [0.42, 0.42, 11.7, 12.4, 12.8], "log10_prefactor": 16.0}, {"step": "Al(CH3)* + H* → Al* + CH4*", "times": "4", "rev-vdW-DF2": [-0.07, 1.37, -1.8, 0.8, 2.5], "r²SCAN+rVV10": [-0.1, 1.28, -0.8, 1.6, 3.2], "optB88-vdW": [0.01, 1.5, -3.2, -0.4, 1.5], "RPBE": [-0.09, 1.44, -2.5, 0.1, 2.0], "bonds_at_the_saddle": "Al–C 2.23 Å, C–H 1.50 Å", "log10_prefactor": 12.8}, {"step": "Al* + CH3* → Al(CH3)*", "times": "2", "rev-vdW-DF2": [0.15, 0.54, 6.8, 7.8, 8.5], "r²SCAN+rVV10": [0.12, 0.55, 6.6, 7.7, 8.4], "optB88-vdW": [0.17, 0.56, 6.5, 7.6, 8.3], "RPBE": [-0.01, 0.62, 5.9, 7.0, 7.8], "bonds_at_the_saddle": "Al–C 3.16 Å", "log10_prefactor": 12.5}, {"step": "CH4* → CH4(g)", "times": "4", "rev-vdW-DF2": [0.13, 0.13, 11.1, 11.2, 11.2], "r²SCAN+rVV10": [0.14, 0.14, 11.0, 11.1, 11.1], "optB88-vdW": [0.17, 0.17, 10.8, 10.9, 10.9], "RPBE": [-0.05, 0.0, 13.0, 12.8, 12.6], "log10_prefactor": 12.3}, {"step": "Al* → Al(s)", "reaction_energy_eV": {"rev-vdW-DF2": -0.15, "r²SCAN+rVV10": -0.38, "optB88-vdW": -0.03, "RPBE": -0.23}}]}]}, "competing_reactions": {"fastest_steps_of_each_reactant_and_ligand": {"Cu(hfac)2*": [{"step": "Cu(hfac)2* → Cu(CF2C(O)CHC(CF3)O)(hfac)* + F*, with no saddle by assumption", "values": "as above"}, {"step": "Cu(hfac)2* → Cu(hfac)* + hfac*", "rev-vdW-DF2": [-1.48, 0.28, 9.8, 10.3, 10.7], "r²SCAN+rVV10": [-1.35, 0.53, 7.2, 8.2, 8.9], "optB88-vdW": [-1.54, 0.2, 10.7, 11.1, 11.3], "RPBE": [-1.23, 0.13, 11.5, 11.7, 11.9], "bonds_at_the_saddle": "Cu–O 3.65 Å", "log10_prefactor": 12.8}, {"step": "Cu(hfac)2* → Cu(CF3C(O)CC(CF3)O)(hfac)* + H*", "note": "Its top isn't a converged saddle, but is held where a learned potential's was. In DFT further bonds parted beyond its top.", "rev-vdW-DF2": [-0.17, 3.9, 5.5, 6.7], "r²SCAN+rVV10": [-0.08, 1.22, 2.4, 4.2, 5.6], "optB88-vdW": [-0.26, 1.12, 3.4, 5.1, 6.3], "RPBE": [0.01, 1.41, 0.3, 2.5, 4.1], "log10_prefactor": 14.9}, {"step": "Cu(hfac)2* → Cu(hfac)2(g)", "rev-vdW-DF2": [5.24, 5.24, -36.1, -26.5, -19.7], "r²SCAN+rVV10": [5.44, 5.44, -38.3, -28.3, -21.2], "optB88-vdW": [5.73, 5.73, -41.3, -30.7, -23.4], "RPBE": [2.63, 2.63, -8.3, -3.5, -0.2], "log10_prefactor": 19.6}], "Al(CH3)3*": [{"step": "Al(CH3)3* → Al(CH3)2* + CH3*", "values": "as above"}, {"step": "Al(CH3)3* → Al(CH3)3(g)", "rev-vdW-DF2": [1.25, 1.25, 5.7, 7.9, 9.4], "r²SCAN+rVV10": [1.51, 1.51, 2.9, 5.6, 7.4], "optB88-vdW": [1.26, 1.26, 5.6, 7.8, 9.3], "RPBE": [0.37, 0.37, 13.0, 13.1, 13.1], "log10_prefactor": 18.9}], "H2*": [{"step": "H2* → H2(g)", "rev-vdW-DF2": [0.05, 0.05, 12.0, 12.0, 11.9], "r²SCAN+rVV10": [0.05, 0.05, 12.1, 12.0, 11.9], "optB88-vdW": [0.06, 0.06, 11.9, 11.9, 11.8], "RPBE": [-0.01, 0.0, 12.7, 12.5, 12.4], "log10_prefactor": 12.4}, {"step": "H2* → 2 H*", "values": "as above"}], "hfac*": [{"step": "hfac* → CF2C(O)CHC(CF3)O* + F*", "rev-vdW-DF2": [-1.87, 0.01, 12.6, 12.6, 12.6], "r²SCAN+rVV10": [-1.89, 0.0, 12.9, 12.8, 12.8], "optB88-vdW": [-1.96, 0.0, 12.7, 12.7, 12.7], "RPBE": [-2.03, 0.06, 12.0, 12.1, 12.1], "bonds_at_the_saddle": "C–F 1.57 Å", "log10_prefactor": 12.6}, {"step": "hfac* → CF3C(O)CC(CF3)O* + H*", "rev-vdW-DF2": [0.68, 1.77, -3.5, -0.4, 1.7], "r²SCAN+rVV10": [0.75, 1.81, -3.9, -0.8, 1.4], "optB88-vdW": [0.67, 1.91, -4.9, -1.7, 0.6], "RPBE": [0.55, 1.67, -2.4, 0.5, 2.5], "bonds_at_the_saddle": "C–H 1.56 Å", "log10_prefactor": 15.1}], "CH3*": [{"step": "CH3* → CH2* + H*", "rev-vdW-DF2": [0.47, 1.75, -4.9, -2.0, 0.1], "r²SCAN+rVV10": [0.65, 1.89, -6.4, -3.1, -0.9], "optB88-vdW": [0.37, 1.79, -5.3, -2.3, -0.1], "RPBE": [0.61, 1.88, -6.2, -3.0, -0.8], "bonds_at_the_saddle": "C–H 1.62 Å", "log10_prefactor": 13.5}, {"step": "CH3* → CH3(g)", "rev-vdW-DF2": [2.46, 2.46, -9.4, -5.0, -2.0], "r²SCAN+rVV10": [2.31, 2.31, -7.8, -3.7, -0.9], "optB88-vdW": [2.5, 2.5, -9.7, -5.3, -2.2], "RPBE": [2.09, 2.09, -5.4, -1.8, 0.8], "log10_prefactor": 16.6}]}, "the_precursor_alone": {"about": "One dose and purge of the precursor on the clean face at 400 °C, in rev-vdW-DF2's simulation.", "gases_given_off_less_taken_up_per_nm2": {"Cu(hfac)2(g)": -0.64}, "left_on_each_nm2": {"F*": 7.2, "O*": 0.98, "CCCHC(C)O*": 0.98, "Al*": 0.82, "Cu*": 0.29, "CC(O)CHC(C)O*": 0.22}, "one_of_its_routes": "4/5 CuAl(s) + Cu(hfac)2(g) → 1/5 Cu9Al4(s) + 2 CC(O)CHC(C)O* + 12 F*", "steps": [{"step": "Cu(hfac)2(g) → Cu(hfac)2*", "values": "as above"}, {"step": "Cu(hfac)2* → Cu(CF2C(O)CHC(CF3)O)(hfac)* + F*, with no saddle by assumption", "values": "as above"}, {"step": "Cu(CF2C(O)CHC(CF3)O)(hfac)* → Cu(hfac)* + CF2C(O)CHC(CF3)O*", "values": "as above"}, {"step": "Cu(hfac)* → Cu* + hfac*", "values": "as above"}, {"step": "hfac* → CF2C(O)CHC(CF3)O* + F*", "values": "as above"}, {"step": "CF2C(O)CHC(CF3)O* → CF3C(O)CHC(CF)O* + F*", "times": "2", "values": "as above"}, {"step": "CF3C(O)CHC(CF)O* → CF2C(O)CHC(CF)O* + F*", "times": "2", "values": "as above"}, {"step": "CF2C(O)CHC(CF)O* → CC(O)CHC(CF2)O* + F*", "times": "2", "values": "as above"}, {"step": "CC(O)CHC(CF2)O* → CC(O)CHC(CF)O* + F*", "times": "2", "values": "as above"}, {"step": "CC(O)CHC(CF)O* → CC(O)CHC(C)O* + F*", "times": "2", "values": "as above"}, {"step": "Cu* → Cu(s)", "values": "as above"}, {"step": "9/5 CuAl(s) → 1/5 Cu9Al4(s) + Al*", "times": "4/9", "reaction_energy_eV": {"rev-vdW-DF2": 0.4, "r²SCAN+rVV10": 0.63, "optB88-vdW": 0.31, "RPBE": 0.45}}, {"step": "9/4 Cu(s) + Al* → 1/4 Cu9Al4(s)", "times": "4/9", "reaction_energy_eV": {"rev-vdW-DF2": -0.84, "r²SCAN+rVV10": -1.13, "optB88-vdW": -0.69, "RPBE": -0.91}}]}, "by_thermodynamics": {"about": "Each reactant's most favourable overall reaction by itself or with the film, whatever its rate, among the calculated solids and this network's gases, by rev-vdW-DF2's free energy at 300 °C.", "Cu(hfac)2": {"reaction": "178/5 CuAl(s) + Cu(hfac)2(g) → 61/15 Cu9Al4(s) + 4/3 Al2O3(s) + 19/6 Al4C3(s) + 4 AlF3(s) + 1/2 CH4(g)", "electronic energy, and free energy at 200, 300 and 400 °C with each gas at 1 bar, in eV": {"rev-vdW-DF2": [-48.49, -46.84, -46.42, -46.05], "r²SCAN+rVV10": [-52.62, -50.97, -50.56, -50.18], "optB88-vdW": [-52.23, -50.59, -50.17, -49.8], "RPBE": [-39.83, -38.19, -37.77, -37.4]}, "agreement": "The functionals agree on the sign at 300 °C, where they differ by up to 12.79 eV, or 28% of its mean size."}, "Al(CH3)3": {"reaction": "Al(CH3)3(g) → 1/4 Al4C3(s) + 9/4 CH4(g)", "electronic energy, and free energy at 200, 300 and 400 °C with each gas at 1 bar, in eV": {"rev-vdW-DF2": [-1.58, -1.92, -1.98, -2.05], "r²SCAN+rVV10": [-1.71, -2.04, -2.11, -2.17], "optB88-vdW": [-1.54, -1.87, -1.94, -2.01], "RPBE": [-1.28, -1.62, -1.69, -1.75]}, "agreement": "The functionals agree on the sign at 300 °C, where they differ by up to 0.42 eV, or 22% of its mean size."}, "H2": "none"}, "decomposition_in_the_gas": {"method": "Single points in Gaussian bases in our DFT code, on PBE0-D3(BJ) structures, for the single steps that a search with the learned potential OrbMol-v2 found likeliest. Saddles have transition-state theory's rates, and bonds that break without one a ceiling, from rejoining at every collision. The rates are for 10 Pa of the vapour in 100 Pa of N2, and are forward ones alone, so less is lost where the products rejoin. Surfaces, chains and routes of several steps aren't counted, and can be far faster. Against 5 measured rates of silanes' and aluminium alkyls' eliminations at high pressure, the rates were off by a mean factor of 18.1 in ωB97M-V, 19.8 in PBE0-D3(BJ) and 86.0 in r²SCAN-D4. As free-energy barriers, in ωB97M-V, 8 differences between them of over 0.2 eV (0.68 on average) were 29% off, and 100% had the right sign. So ωB97M-V missed our pass mark (tenfold, with differences under 50% off and 85% right in sign). No transition metal's rate was checked, nor the slowing at low pressure. These rates aren't in the simulation.", "Cu(hfac)2": {"fastest_at_400_°C": "Cu(hfac)2 → Cu(hfac) + hfac", "log10 of a ceiling on the calculated channels' forward rate per second at 200, 300 and 400 °C": {"ωB97M-V": [-12.0, -6.1, -2.0], "PBE0-D3(BJ)": [-12.3, -6.5, -2.4], "r²SCAN-D4": [-9.9, -5.6, -2.3], "ωB97M(2)": [-8.6, -3.4, 0.3]}}, "Al(CH3)3": {"fastest_at_400_°C": "Al(CH3)3 → Al(CH3)2 + CH3", "log10 of a ceiling on the calculated channels' forward rate per second at 200, 300 and 400 °C": {"ωB97M-V": [-21.6, -14.8, -9.9], "PBE0-D3(BJ)": [-18.9, -12.6, -8.1], "r²SCAN-D4": [-17.6, -11.4, -7.1], "ωB97M(2)": [-21.1, -14.3, -9.6], "CCSD(T)": [-20.3, -13.7, -9.0]}}, "H2": {"fastest_at_400_°C": "H2 → 2 H", "log10 of a ceiling on the calculated channels' forward rate per second at 200, 300 and 400 °C": {"ωB97M-V": [-39.8, -31.6, -25.8], "PBE0-D3(BJ)": [-38.0, -30.1, -24.5], "r²SCAN-D4": [-39.4, -31.3, -25.6], "ωB97M(2)": [-39.8, -31.6, -25.8], "CCSD(T)": [-40.2, -31.9, -26.1]}}}}, "simulated_growth": {"about": "Simulated every 25 °C. Growth is the metal's atoms a nm² in the last cycle, and counts from 0.15. It's unlimited, as in chemical vapour deposition, if it's over 30 or if a dose of the precursor by itself still deposits over a quarter as much after 200 to 1,900 s of it, on the shared steps, which lack any traps or routes that this cycle's add. That deposit may then still be changing, by tenfold or more. What one reactant deposits otherwise is named at about that share, and etching is a net loss of the metal. Such rates assume an endless supply of gas. Self-limited growth needn't be saturated, since the cycle may clear the residues that stop a reactant by itself. A window is where growth is self-limited, the metal's share of the deposit is within 9 at.% of the film's, the precursor doesn't go on depositing with its residues, and no foreign solid is named. One is named only if it's favoured at the end of every dose (in unlimited growth, of the precursor's), among the elements and the incomplete set of compounds, nearly all binary, that were calculated. The face also has to hold over one atom a nm² of each of its foreign elements, even if only in whole ligands, so a solid may be favoured within a window too. Of several, the one that gains most for each of its atoms is named, though another may be more stable. Where the cycles swing, and no solid passes that test in all of them, one that passes it in over half of them is named. All four functionals put every checked deposition from a halide, a carbonyl or RuO4 too far uphill, by about half of its enthalpy's mean size, so a lack of growth, or etching, may be false even where they agree.", "doubt": "As the precursor lands, a ligand already lets go of much of its hold on the metal, so its binding includes that, and its first barriers aren't those of the whole molecule. Whether a search finds such a form is partly chance, and can make similar precursors' binding differ by over 2 eV. The precursor's carbon has no sink in the model's main runs, so any that stays shuts the face, and limits the growth by assumption. A lack of deposition by the precursor alone, or a window's upper end, is therefore no sign that it's stable. In the other limit, if its carbon can also become graphite with no barrier, which may be too easy, the precursor alone still stops up to 650 °C in rev-vdW-DF2. Other residues, or fragments that don't reach bare C, can still shut the face, so that is no sign of stability either. Near or below the simulated amounts of F* and O*, DFT's layers rebuild the face or react, so their saturation is unsure, and a real face may go on reacting.", "rev-vdW-DF2": {"outcomes": {"50 to 250 °C": "no growth of CuAl, with solid Al2O3 favoured", "275 to 300 °C": "no growth of CuAl, with solid C favoured", "325 °C": "no growth of CuAl, with solid Al2O3 favoured", "350 °C": "no growth of CuAl, with solid Al2O3 favoured; the co-reactant by itself, from the clean face, goes on depositing its own metal", "375 to 550 °C": "the cycles deposit an excess of the co-reactant's metal, with solid Al2O3 favoured; the co-reactant by itself, from the clean face, goes on depositing its own metal", "575 to 600 °C": "the cycles deposit an excess of the co-reactant's metal, off the film's composition, with solid Al2O3 favoured; the co-reactant by itself, from the clean face, goes on depositing its own metal", "625 to 650 °C": "the cycles deposit an excess of the co-reactant's metal, off the film's composition; the co-reactant by itself, from the clean face, goes on depositing its own metal"}, "°C": [100, 150, 200, 250, 300, 350, 400], "Cu in a cycle": [0, 0, 0, 0, 0.015, 0, 0], "Al in a cycle": [0, 0, 0, 0, 0.021, 0.36, 3.6], "Cu from the precursor alone, with no sink for its carbon": [0, 0, 0, 0, 0, 0, 0], "Cu from the precursor alone, if its residues can form solids, and its carbon graphite, with no barrier": [0, 0, 0, 0, 0, 0, 0], "atoms from Al(CH3)3 alone, in one dose after a long exposure of the clean face": [0, 0, 0, -0.024, 0.028, 0.36, 3.6], "still_changing_in_the_last_cycle": "325 °C", "where_the_layer_swings_from_cycle_to_cycle_so_that_the_last_ones'_mean_is_given": "175 °C", "C left in broken ligands by its first dose": [7.3, 7.1, 7.0, 6.6, 6.2, 6.1, 6.0], "at_350_°C_where_the_cycles_give_no_growth": {"left_on_each_nm2": {"O*": 11, "Al*": 8.4, "Al(hfac)(CH3)*": 1.2}, "most_limiting_step": "OH* + H* → H2O*, in the dose and purge of H2. Its barrier on the bare face is 1.30 eV. Made ten times faster both ways, it raises the growth a few cycles later from 0.00041 to 0.0014, the most of 31 tried that pile up no residue. Over the last 20 of 200 more cycles the mean growth is 0.0017 with that haste, and 0.00024 without."}}, "r²SCAN+rVV10": {"outcomes": {"50 to 250 °C": "no growth of CuAl, with solid Al2O3 favoured", "275 to 300 °C": "no growth of CuAl, with solid Al2O3 favoured; the co-reactant by itself, from the clean face, goes on depositing its own metal", "325 to 575 °C": "the cycles deposit an excess of the co-reactant's metal, with solid Al2O3 favoured; the co-reactant by itself, from the clean face, goes on depositing its own metal", "600 to 650 °C": "the cycles deposit an excess of the co-reactant's metal, off the film's composition, with solid Al2O3 favoured; the co-reactant by itself, from the clean face, goes on depositing its own metal"}, "°C": [100, 150, 200, 250, 300, 350, 400], "Cu in a cycle": [0, 0, 0, 0, 0.0069, 0.0056, 0], "Al in a cycle": [0, 0, 0.007, 0.019, 0.76, 8.6, 68], "Cu from the precursor alone, with no sink for its carbon": [0.0067, 0, 0, 0, 0, 0, 0], "Cu from the precursor alone, if its residues can form solids, and its carbon graphite, with no barrier": [0.0067, 0, 0, 0, 0, 0, 0], "atoms from Al(CH3)3 alone, in one dose after a long exposure of the clean face": [0, 0, 0, 0.04, 0.76, 8.7, 69], "still_changing_in_the_last_cycle": "200 °C", "C left in broken ligands by its first dose": [4.0, 5.7, 6.4, 6.4, 6.3, 6.2, 6.1], "at_300_°C_where_the_cycles_give_no_growth": {"left_on_each_nm2": {"Al*": 8.1, "F*": 6.0, "O*": 5.5, "Al(hfac)(CH3)*": 0.38}, "most_limiting_step": "The face is still slowly filling with C and O, of which the doses remove less than they bring."}}, "optB88-vdW": {"outcomes": {"50 to 325 °C": "no growth of CuAl, with solid Al2O3 favoured", "350 to 375 °C": "no growth of CuAl, with solid Al2O3 favoured; the co-reactant by itself, from the clean face, goes on depositing its own metal", "400 to 600 °C": "the cycles deposit an excess of the co-reactant's metal, with solid Al2O3 favoured; the co-reactant by itself, from the clean face, goes on depositing its own metal", "625 °C": "the cycles deposit an excess of the co-reactant's metal, off the film's composition, with solid Al2O3 favoured; the co-reactant by itself, from the clean face, goes on depositing its own metal", "650 °C": "the cycles deposit an excess of the co-reactant's metal, off the film's composition; the co-reactant by itself, from the clean face, goes on depositing its own metal"}, "°C": [100, 150, 200, 250, 300, 350, 400], "Cu in a cycle": [0, 0, 0, 0, 0, 0.013, 0.006], "Al in a cycle": [0, 0, 0, 0, 0.0081, 0.078, 2.9], "Cu from the precursor alone, with no sink for its carbon": [0, 0, 0, 0, 0, 0, 0], "Cu from the precursor alone, if its residues can form solids, and its carbon graphite, with no barrier": [0, 0, 0, 0, 0, 0, 0.0059], "atoms from Al(CH3)3 alone, in one dose after a long exposure of the clean face": [0, 0, 0, -0.021, 0.0055, 0.28, 2.8], "still_changing_in_the_last_cycle": "175 to 200 and 325 to 400 °C", "C left in broken ligands by its first dose": [7.7, 7.5, 7.0, 6.2, 5.9, 5.9, 5.9], "at_375_°C_where_the_cycles_give_no_growth": {"left_on_each_nm2": {"Al*": 11, "O*": 9.0, "F*": 1.7, "Al(hfac)(CH3)*": 1.1}, "most_limiting_step": "The face is still slowly filling with O, of which the doses remove less than they bring."}}, "RPBE": {"outcomes": {"50 to 275 °C": "no growth of CuAl, with solid Al2O3 favoured", "300 °C": "no growth of CuAl, with solid Al2O3 favoured; the co-reactant by itself, from the clean face, goes on depositing its own metal", "325 to 450 °C": "no growth of CuAl, with solid C favoured; the co-reactant by itself, from the clean face, goes on depositing its own metal", "475 to 550 °C": "no growth of CuAl, with solid Al2O3 favoured; the co-reactant by itself, from the clean face, goes on depositing its own metal", "575 to 650 °C": "the cycles deposit an excess of the co-reactant's metal, with solid Al2O3 favoured; the co-reactant by itself, from the clean face, goes on depositing its own metal"}, "°C": [100, 150, 200, 250, 300, 350, 400], "Cu in a cycle": [0, 0, 0, 0, 0, 0, 0], "Al in a cycle": [0, 0, 0, 0.0058, 0.03, 0.068, 0.16], "Cu from the precursor alone, with no sink for its carbon": [0, 0, 0, 0, 0, 0, 0], "Cu from the precursor alone, if its residues can form solids, and its carbon graphite, with no barrier": [0, 0, 0, 0, 0, 0, 0], "atoms from Al(CH3)3 alone, in one dose after a long exposure of the clean face": [0, 0, 0, 0.013, 0.27, 3.4, 28], "still_changing_in_the_last_cycle": "300, 375 to 400 and 450 to 475 °C", "C left in broken ligands by its first dose": [7.6, 7.0, 6.2, 5.4, 5.0, 5.0, 5.0], "at_400_°C_where_the_cycles_give_no_growth": {"left_on_each_nm2": {"Al*": 6.6, "O*": 6.3, "CCCCC*": 0.76}, "most_limiting_step": "The face is still slowly filling with O, of which the doses remove less than they bring."}}, "rev-vdW-DF2, if every adsorbate crowds every other": {"50 to 325 °C": "no growth of CuAl, with solid Al2O3 favoured", "350 to 650 °C": "no growth of CuAl, with solid Al2O3 favoured; the co-reactant by itself, from the clean face, goes on depositing its own metal"}}, "one_simulated_cycle": {"about": "Cycle 100 of rev-vdW-DF2's simulation at 400 °C, on each nm². Only the largest amounts are given.", "doses": [{"dose": "Cu(hfac)2", "gases_given_off_less_taken_up": {}, "left_after_its_purge": {"O*": 11, "Al*": 8.4, "Al(hfac)(CH3)*": 0.55}, "change_in_solids": {}}, {"dose": "Al(CH3)3", "gases_given_off_less_taken_up": {"CH3(g)": 11, "Al(CH3)3(g)": -3.6}, "left_after_its_purge": {"O*": 11, "Al*": 8.4, "Al(hfac)(CH3)*": 0.57}, "change_in_solids": {"Al(s)": 3.6}}, {"dose": "H2", "gases_given_off_less_taken_up": {"CH3(g)": 0.013, "H2(g)": -0.013, "HF(g)": 0.006, "CH4(g)": 0.0057}, "left_after_its_purge": {"O*": 11, "Al*": 8.4, "Al(hfac)(CH3)*": 0.54}, "change_in_solids": {}}]}, "simulated_window_up_to_400_°C": {"rev-vdW-DF2": "none", "r²SCAN+rVV10": "none", "optB88-vdW": "none", "RPBE": "none", "agreement": "No functional has one.", "rev-vdW-DF2, if every adsorbate crowds every other": "none", "rev-vdW-DF2, if the steps whose tops weren't found have no barrier": "none"}}